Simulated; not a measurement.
{"formula": "K2WO3S", "space_group": "C2/m", "property": "orbital make-up of the electronic states", "method": {"name": "r²SCAN, with Löwdin's projections of the states", "program": "our DFT code", "known_error": "In our tests on 61 crystals, our DFT code and VASP agreed within 0.05 eV on a centre and 1 point on a share nine times in ten, but another choice of orbitals often changes a share by 10 to 60% of itself, and typically moves a centre by 0.1 eV, or by 0.3 for an early metal's d and 0.7 for a metal's p."}, "notes": ["Our DFT code projects the states on free atoms' orbitals, made orthogonal by Löwdin's method, and our own script averages over energy, so counts and shares are approximate.", "A shell's centre is the mean energy of the middle 80% of its filled states, over all its element's atoms, and its marks are the means around their 10% and 90% points. Its count includes its share of the bonds, so a formally empty shell has one too.", "What a shell has below the lowest energy that is counted, as in the 2s bands of N, O and F, is left out, so its count can be short.", "Energies are from the valence-band top, and states are counted down to −12 eV, or −17 for K 3p. A shell may have gaps between its marks, so its centre is a mean and needn't be a level. Weight in a distant band can pull a mark far out, and the centre too.", "The shares of the highest filled and the lowest empty state are means over any states that are degenerate with them. Those within 0.3 eV can differ, since a flatter band nearby can outweigh that state.", "The rest of the states lies in shells that aren't named, such as most elements' outer s, or in no orbital, as between the atoms. Most metals' empty p shells aren't projected on, so their neighbours' counts and shares take in part of that weight.", "These states are calculated without spin–orbit coupling, which would split W 5d.", "The remaining notes are on the crystal's structure and ground state.", "In a wide-gap oxide of Ti, V, Nb, Ta, Mo or W, the gap in r²SCAN is typically 0 to 15% below the measured edge of absorption, by our tests."], "structure": {"cell": {"a": 12.967, "b": 6.164, "c": 7.638, "beta": 109.44}, "sites": [["K", "4i", 0.0091, 0, 0.2977], ["K", "4i", 0.328, 0, 0.7652], ["W", "4i", 0.3492, 0, 0.2888], ["O", "4i", 0.4494, 0, 0.1795], ["O", "8j", 0.1347, 0.2656, 0.5706], ["S", "4i", 0.1799, 0, 0.0797]], "relaxed_in": "r²SCAN", "starting_structure": "a calculated one from the Materials Cloud three-dimensional crystals database, as copied in the data set Massive Atomic Diversity"}, "values": {"filled_shells": {"K 3p": {"electrons_per_atom": 6.0, "centre_eV": -12.05, "lower_mark_eV": -12.3, "upper_mark_eV": -11.9}, "W 5d": {"electrons_per_atom": 3.5, "centre_eV": -3.86, "lower_mark_eV": -4.8, "upper_mark_eV": -3.1}, "O 2p": {"electrons_per_atom": 4.8, "centre_eV": -2.66, "lower_mark_eV": -4.2, "upper_mark_eV": -1.2}, "S 3p": {"electrons_per_atom": 4.9, "centre_eV": -1.07, "lower_mark_eV": -2.9, "upper_mark_eV": -0.2}}, "shares_within_0.3_eV_of_the_valence_band_top_percent": {"S 3p": 81, "O 2p": 14, "W 5d": 2, "the rest": 3}, "shares_within_0.3_eV_of_the_conduction_band_bottom_percent": {"W 5d": 53, "O 2p": 24, "S 3p": 8, "the rest": 15}, "shares_of_the_highest_filled_state_percent": {"S 3p": 82, "O 2p": 14, "W 5d": 2, "the rest": 2}, "shares_of_the_lowest_empty_state_percent": {"W 5d": 52, "O 2p": 20, "S 3p": 8, "the rest": 20}}, "ground_state": {"method": "r²SCAN", "program": "our DFT code", "energy_above_hull_meV_per_atom": 0, "magnetic_order": "none"}, "notes_on_the_results": {"notes": ["The highest energy at which K 3p holds most of the states is −11.89 eV, and the next band begins 0.80 eV above that."]}, "run_times": {"this_property": ["Our DFT code, r²SCAN single point with density of states (14 atoms, 100 k-points, 800-point k-mesh for the density of states): 29 s on 16 vCPUs (AMD EPYC)."]}}